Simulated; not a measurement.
{"formula": "Y6CSe3S2", "space_group": "C2/m", "property": "electric field gradients and quadrupole couplings", "method": {"name": "r²SCAN", "program": "dft", "known_error": "In our tests on 74 crystals, 83 quadrupole couplings of various elements lay typically 10% from the measured ones, and within 25% four times in five, though small ones can be far off."}, "notes": ["The gradients are for atoms at rest. Vzz is the tensor's principal value of largest size. A coupling is the size of eQVzz/h, for the isotope's tabulated quadrupole moment Q (Stone, IAEA, INDC(NDS)-0833, 2021). A site's number counts its element's sites in the structure's order."], "caution": "Some of these results are doubtful; see the notes after them.", "structure": {"cell": {"a": 6.796, "b": 11.758, "c": 6.935, "beta": 109.03}, "sites": [["Y", "4i", 0.2337, 0, 0.781], ["Y", "8j", 0.2253, 0.1537, 0.2155], ["C", "2a", 0, 0, 0], ["Se", "2d", 0, 0.5, 0.5], ["Se", "4h", 0, 0.1725, 0.5], ["S", "4g", 0, 0.3339, 0]], "relaxed_in": "r²SCAN", "starting_structure": "a calculated one from the Alexandria database"}, "values": {"sites": {"Y1": {"Vzz_1e21_V_per_m2": -3.67, "asymmetry": 0.17}, "Y2": {"Vzz_1e21_V_per_m2": -3.91, "asymmetry": 0.08}, "C": {"Vzz_1e21_V_per_m2": 0.08, "asymmetry": 0.43}, "Se1": {"Vzz_1e21_V_per_m2": -4.33, "asymmetry": 0.78}, "Se2": {"Vzz_1e21_V_per_m2": -2.88, "asymmetry": 0.88}, "S": {"Vzz_1e21_V_per_m2": -0.76, "asymmetry": 0.06, "Vzz_axis": "at 56° to its shortest bond (to Y)", "isotope": "33S", "quadrupole_coupling_size_MHz": 1.28, "highest_NQR_line_MHz": 0.64}}}, "ground_state": {"method": "r²SCAN", "program": "dft", "energy_above_hull_meV_per_atom": 0, "magnetic_order": "none"}, "notes_on_the_results": {"notes": ["By Löwdin's projections, S's p orbital along the axis of Vzz holds 1.60 electrons, and the two across it 1.56 each on average. These counts move charge from anions to cations, so they compare only between sites with like neighbours, and to about 0.03 electron. In our tests an imbalance of under 0.2 electron followed the gradient poorly.", "At Y1, Y2, C, Se1 and Se2, a coarser mesh of k-points may change the gradient by up to a quarter, or by 0.04 × 10²¹ V/m² where it is small.", "Where the asymmetry is near 1, Vzz's sign and axis say little."]}, "run_times": {"this_property": ["r²SCAN single point with electric field gradients, 2 runs (12 atoms): 14 s (360 k-points) and 25 s (720 k-points) on 16 vCPUs (AMD EPYC).", "r²SCAN single point (12 atoms, 360 k-points): 19 s on 16 vCPUs (AMD EPYC).", "Together these used 15 vCPU-minutes."]}}